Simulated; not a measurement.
{"formula": "AgCoO2", "space_group": "P6_3/mmc", "property": "point defect", "of": {"defect": "Ni on Co's site"}, "method": {"name": "HSE06 supercell at one k-point, with the atoms held where r²SCAN left them after a search in PBEsol, and corrected for its size", "program": "VASP 6.6.1, with our DFT code for the band gap and the permittivities, and pydefect 0.10.1 for the correction", "known_error": "Twelve levels of V to Ni in five semiconductors, none an oxide or halide, lay 0.2 eV too near the valence band on average and up to 0.75."}, "notes": ["Charges from +1 to −3 were calculated, in a supercell of 96 atoms whose images lie 9.9 Å apart. There, at one mean-value k-point, away from Γ, VASP relaxed 26 defect structures with PBEsol, and then, with r²SCAN, the best at each charge that the defect held. A relaxation stops, often at its first step in the second functional, once it is predicted to gain under 4 meV more in the first or 8 meV in the second, and that gain is counted. One that runs out of steps may have up to 50 meV left. The size correction (after Kumagai and Oba) uses a static permittivity of 11.3 to 13.0 by axis.", "VASP then ran HSE06 on four of the defect's structures and on the perfect cell, with the atoms held. Those are the states that were stable in r²SCAN or might become so, with any other spin that lay lowest in PBEsol but that neither of the two could hold, and the hybrid hasn't tested any other charge. The valence-band top is the perfect cell's highest level, moved by r²SCAN's step from its k-point to the true top, and the gap of 2.8 eV is HSE06's by our DFT code.", "Where Ni has a partly filled d or f shell, its levels are less sure, since its structures and spins come from semilocal functionals, and a hybrid too can misplace such a shell.", "Only the nearest neighbours are listed, so longer bonds may be left out. The host's Co may turn high-spin beside a defect, which wasn't sought, so lower states may have been missed.", "HSE06 may make the gap of a non-magnetic compound of Co far too wide, as it does pyrite's by over 1 eV, so levels may lie nearer one edge or both than is given.", "The remaining notes are on the crystal's structure and ground state.", "r²SCAN puts Cu's and Ag's filled d levels too high, so such a compound's gap is typically 0.8 to 1.5 eV too narrow, and can close."], "values": {"host_band_gap_eV": 2.76, "stable_charges": [1, 0, -1], "transition_levels": [{"charges": "+1/0", "above_valence_band_eV": 0.57, "below_conduction_band_eV": 2.2}, {"charges": "0/-1", "above_valence_band_eV": 1.32, "below_conduction_band_eV": 1.44}]}, "structure": {"cell": {"a": 2.859, "c": 12.282}, "sites": [["Ag", "2c", "1/3", "2/3", 0.25], ["Co", "2a", 0, 0, 0], ["O", "4f", "1/3", "2/3", 0.0778]], "relaxed_in": "r²SCAN", "starting_structure": "a calculated one from the Materials Project"}, "ground_state": {"method": "r²SCAN", "program": "our DFT code", "energy_above_hull_meV_per_atom": 0, "magnetic_order": "none"}, "notes_on_the_results": {"notes": ["As the Fermi level rises through the gap, the defect's charge goes from +1 to 0, then −1. (+1/0) lies 0.57 eV above the valence-band top and 2.20 eV below the conduction-band bottom. (0/−1) lies 1.32 eV above the valence-band top and 1.44 eV below the conduction-band bottom.", "Counting from the valence-band top, the study from r²SCAN's energies, in the same gap, has (+1/0) at 1.34 eV; (0/−1) at 1.77 eV.", "At a charge of −1, with two unpaired electrons and 84% of the atoms' spin on one Ni, it has 6 O at 2.00 Å, where Co had 6 O at 1.91 Å. At a charge of 0, with one unpaired electron and 74% of the atoms' spin on one Ni, it has 6 O at 1.92 to 2.01 Å, where Co had 6 O at 1.91 Å. At a charge of +1, it has 6 O at 1.90 Å, where Co had 6 O at 1.91 Å.", "In HSE06 some of the charge is in a band at a charge of −3, so that state is left out."]}, "run_times": {"this_property": ["Our DFT code, r²SCAN single point (8 atoms, 128 k-points): 3 s on 4 vCPUs (AMD EPYC 9R45).", "Our DFT code, HSE06 single point with band energies (8 atoms, 300 k-points, bands at 4 k-points): 50 s on 16 vCPUs (Intel Xeon).", "Our DFT code, r²SCAN single point with band energies (8 atoms, 300 k-points, bands at 4 k-points): 6 s on 4 vCPUs (Intel Xeon).", "Our DFT code, r²SCAN DFPT Γ-point phonons, permittivity and Born charges with their ground state (8 atoms, 363 k-points, further k-points of its own for the field's response): 21 s on 16 vCPUs (AMD EPYC).", "pydefect, finite-size charge corrections, 30 runs: 2 to 4 s each on 4 vCPUs, summing to 70 s.", "Its runs, timed or not, include those on the perfect crystal, and the semilocal search for the defect's structures."]}}